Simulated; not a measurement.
{"formula": "Cs3Sn2(SO4)2Cl3", "space_group": "C2/m", "property": "effective masses", "method": {"name": "r²SCAN without spin–orbit coupling or phonons, as the bare bands' conductivity masses, averaged over each edge's carriers at 300 K", "program": "The DFT code and BoltzTraP2 26.3.1", "known_error": "In our tests against HSE06 with spin–orbit coupling, r²SCAN's mean masses were 8% off for the electrons of 12 semiconductors and 13% off for the holes of nine, which were mostly too light."}, "notes": ["A carrier's mass is the harmonic mean over directions.", "The distance to the next band is the least at one k-point, among the states within 0.1 eV of the edge.", "Spin–orbit coupling on its heavy atoms can change the masses markedly.", "Values are capped at 50 mₑ. A heavier mass is only rough, and the interpolation's noise can make it far too light.", "Coordinates of k are in the reciprocal axes of the conventional cell.", "The remaining notes are on the crystal's structure and ground state.", "The gap in r²SCAN is typically 20 to 30% too narrow, by our tests."], "values": {"electron_mass_mₑ": 1.6, "electron_masses_by_direction_mₑ": {"along b": 0.78, "normal to the ab plane": 1.9, "along a": 9.4}, "electron_density_of_states_mass_mₑ": 1.9, "effective_density_of_conduction_states_at_300_K_per_cm3": 6.7e+19, "conduction_bottom_at": "zone-boundary point k = (1, 0, −0.5)", "distance_to_the_next_conduction_band_eV": 0.4, "hole_mass_mₑ": 1.2, "hole_masses_by_direction_mₑ": {"along b": 0.42, "along c": 6.0, "normal to the bc plane": "over 50"}, "hole_density_of_states_mass_mₑ": 3.0, "effective_density_of_valence_states_at_300_K_per_cm3": 1.3e+20, "valence_top_at": "zone-boundary point k = (0.5, 0.5, −0.5)", "distance_to_the_next_valence_band_eV": 0.79}, "structure": {"cell": {"a": 22.462, "b": 5.24, "c": 7.326, "beta": 97}, "sites": [["Cs", "2a", 0, 0, 0], ["Cs", "4i", 0.2043, 0, 0.2422], ["Sn", "4i", 0.4171, 0, 0.4105], ["S", "4i", 0.1674, 0, 0.7339], ["Cl", "2c", 0, 0, 0.5], ["Cl", "4i", 0.4109, 0, 0.7512], ["O", "4i", 0.1219, 0, 0.8599], ["O", "4i", 0.2287, 0, 0.8274], ["O", "8j", 0.16, 0.2305, 0.6091]], "relaxed_in": "r²SCAN", "starting_structure": "a calculated one from the Open Quantum Materials Database"}, "ground_state": {"method": "r²SCAN", "program": "dft", "energy_above_hull_meV_per_atom": 46, "magnetic_order": "none"}, "notes_on_the_results": {"notes": ["Holes, whose edge lies at the zone-boundary point k = (0.5, 0.5, −0.5): 0.42 mₑ along b, 5.95 along c and 17000 normal to the bc plane, with a harmonic mean of 1.17. Their density-of-states mass, with all bands and valleys, is 3.02 mₑ. At the edge's own wavevector, the next band lies 0.96 eV lower. Among the states within 0.1 eV of the edge, that vertical distance falls to about 0.79 eV."]}, "run_times": {"this_property": ["r²SCAN single point with band energies, 6 runs (18 atoms, 25 k-points): from 13 s (bands at 46 k-points) to 55 s (bands at 320 k-points) on 16 vCPUs (Intel Xeon), summing to 2.8 min.", "r²SCAN single point with band energies (18 atoms, 25 k-points, bands at 1 k-point): 14 s on 4 vCPUs (Intel Xeon).", "BoltzTraP2, band interpolation and Boltzmann transport (18 atoms, 3 bands, 832 irreducible k-points): 21 s on 4 vCPUs (Intel Xeon).", "Together these used 47 vCPU-minutes."]}}